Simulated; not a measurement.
{"formula": "Au4Zn3In", "space_group": "Pmma", "property": "orbital make-up of the electronic states", "method": {"name": "r²SCAN, with Löwdin's projections of the states", "program": "our DFT code", "known_error": "In our tests on 61 crystals, our DFT code and VASP agreed within 0.05 eV on a centre and 1 point on a share nine times in ten, but another choice of orbitals often changes a share by 10 to 60% of itself, and typically moves a centre by 0.1 eV, or by 0.3 for an early metal's d and 0.7 for a metal's p."}, "notes": ["Our DFT code projects the states on free atoms' orbitals, made orthogonal by Löwdin's method, and our own script averages over energy, so counts and shares are approximate.", "A shell's centre is the mean energy of the middle 80% of its filled states, over all its element's atoms, and its marks are the means around their 10% and 90% points. Its count includes its share of the bonds, so a formally empty shell has one too.", "In our tests against measurement (in arXiv:1505.05245 and arXiv:2007.11150), r²SCAN put the d states of Zn and Cd 1.6 to 3.2 eV too high.", "Energies are from the Fermi level, and states are counted down to −12 eV, or −17 for Zn 3d, In 5s and In 5p. A shell may have gaps between its marks, so its centre is a mean and needn't be a level. Weight in a distant band can pull a mark far out, and the centre too.", "Densities of states are of both spins, and are converged to about 5%, except beside narrow peaks and in dips. Those at the Fermi level are averaged over about 0.1 eV, so beside a steep edge they take in its tail.", "These states are calculated without spin–orbit coupling, which would split Au 5d and In 5p."], "caution": "Some of these results are doubtful; see the notes after them.", "structure": {"cell": {"a": 8.975, "b": 6.557, "c": 4.55}, "sites": [["Au", "4g", 0, 0.2326, 0], ["Au", "4k", 0.25, 0.2312, 0.4331], ["Zn", "2c", 0, 0, 0.5], ["Zn", "2e", 0.25, 0, 0.9286], ["Zn", "2f", 0.25, 0.5, 0.9555], ["In", "2d", 0, 0.5, 0.5]], "relaxed_in": "r²SCAN", "starting_structure": "a calculated one from the Alexandria database"}, "values": {"filled_shells": {"Au 5d": {"electrons_per_atom": 9.7, "centre_eV": -5.2, "lower_mark_eV": -7.0, "upper_mark_eV": -3.8}, "Zn 3d": {"electrons_per_atom": 10.0, "centre_eV": -8.0, "lower_mark_eV": -8.4, "upper_mark_eV": -7.0}, "In 5s": {"electrons_per_atom": 1.4, "centre_eV": -6.51, "lower_mark_eV": -9.7, "upper_mark_eV": -1.3}, "In 5p": {"electrons_per_atom": 2.9, "centre_eV": -4.2, "lower_mark_eV": -8.2, "upper_mark_eV": -0.8}}, "states_at_the_fermi_level_per_eV_per_atom": 0.22, "mean_states_per_eV_per_atom_in_ranges_from_the_fermi_level": {"−1.5 to 0 eV": 0.25, "−0.3 to 0 eV": 0.23, "0 to 0.3 eV": 0.22, "0 to 1.5 eV": 0.26}, "shares_at_the_fermi_level_percent": {"In 5p": 18, "Au 5d": 12, "In 5s": 5, "Zn 3d": 1, "the rest": 63}, "states_at_the_fermi_level_per_eV_per_atom_of_its_element": {"Au 5d": 0.055, "Zn 3d": 0.005, "In 5s": 0.093, "In 5p": 0.33}}, "ground_state": {"method": "r²SCAN", "program": "our DFT code", "energy_above_hull_meV_per_atom": 67, "magnetic_order": "none"}, "notes_on_the_results": {"notes": ["Within 1.5 eV of the Fermi level the density of states, per eV and atom and averaged over about 0.1 eV, is highest (0.35) at the upper end of that range. Within 1.5 eV of the Fermi level it is lowest (0.22) at +0.20 eV.", "The rest of the states lies in shells that aren't named, such as most elements' outer s, or in no orbital, as between the atoms. At the Fermi level it is so large that the named shells are a poor description. Most metals' empty p shells aren't projected on, so their neighbours' counts and shares take in part of that weight."]}, "run_times": {"this_property": ["Our DFT code, r²SCAN single point with density of states (16 atoms, 192 k-points, 1,200-point k-mesh for the density of states): 93 s on 16 vCPUs (Intel Xeon)."]}}